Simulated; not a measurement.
{"formula": "CaCO3", "space_group": "R-3c", "property": "a first look at the mean thermal expansion and, from orthorhombic up, each axis's", "method": {"name": "quasi-harmonic phonons in a learned potential, starting from the crystal as relaxed in r²SCAN", "program": "the learned potential PET-OMAD", "settings": {"potential": "PET-OMAD"}, "run_in": "PET-OMAD", "by_quantity": ["bulk modulus: PET-OMAD, Reuss's bound at 300 K, on a structure that the potential relaxed and DFT didn't", "Grüneisen parameter: PET-OMAD, quasi-harmonic to first order, on a structure that the potential relaxed and DFT didn't, at 300 K", "heat capacity: PET-OMAD, quasi-harmonic to first order, at constant pressure, on a structure that the potential relaxed and DFT didn't, at 300 K", "linear thermal expansion: PET-OMAD, quasi-harmonic to first order, on a structure that the potential relaxed and DFT didn't, at 300 K; a mean over directions", "mean linear thermal expansion: PET-OMAD, quasi-harmonic to first order, on a structure that the potential relaxed and DFT didn't; a mean over directions"], "in_general": "The potential, not DFT, relaxes the crystal, whose phonons are calculated with it pulled and pushed. Grüneisen's relation gives the expansion, at the volume of 0 K. A potential's phonons can change erratically with strain. Which axis expands most is often wrong. The potential gives the forces and stresses. Our own scripts relax the crystal and take its compliance and force constants by finite differences, phonopy interpolates those, and the scripts sum over the modes.", "caveats": ["In our test PET-OMAD ranked the axes rightly for only 11 of 22 crystals. It leaves out electrons, spins, defects, melting and other changes of phase, and any anharmonicity beyond the modes' shift with strain.", "This first-order formula was chosen here over the full quasi-harmonic one because it matched measured expansions better, and this crystal may have been among those compared."]}, "caution": "Some of these results are doubtful; see the notes after them.", "values": {"mean_linear_thermal_expansion_at_300_K_by_a_learned_potential_in_10⁻⁶/K": 2.6, "mean_linear_thermal_expansion_from_300_to_1000_K_by_a_learned_potential_in_10⁻⁶/K": 3.8, "mean_Grüneisen_parameter_at_300_K_by_a_learned_potential": 0.25, "thermal_pressure_coefficient_at_300_K_by_a_learned_potential_in_MPa/K": 0.55, "Reuss_bulk_modulus_at_300_K_by_a_learned_potential_in_GPa": "70.9 (and 75.2 at 0 K without vibrations)", "heat_capacity_at_constant_pressure_at_300_K_by_a_learned_potential_in_J/(K·mol_of_atoms)": 16.2, "thermal_expansion_along_a_at_300_K_by_a_learned_potential_in_10⁻⁶/K": 1.6, "thermal_expansion_along_b_at_300_K_by_a_learned_potential_in_10⁻⁶/K": 1.6, "thermal_expansion_along_c_at_300_K_by_a_learned_potential_in_10⁻⁶/K": 4.6}, "structure": {"cell": {"a": 5.003, "c": 16.97}, "sites": [["Ca", "6b", 0, 0, 0], ["C", "6a", 0, 0, 0.25], ["O", "18e", 0.2571, 0, 0.25]], "relaxed_in": "r²SCAN", "starting_structure": "a measured one from the Crystallography Open Database"}, "notes_on_the_results": {"notes": ["Thermal expansion, quasi-harmonic to first order, in the learned potential PET-OMAD, which learned PBEsol. The potential itself relaxed the crystal, to 12.14 Å³ per atom, and every value here is for that structure, which DFT didn't relax. The phonons are on a dense mesh, with the crystal pulled and pushed a little. The axes are those of its cell in R-3c, with a = 5.00 and c = 16.83 Å. The values along them are very unsure: the length of our pulls alone can part two equivalent directions by 10 × 10⁻⁶/K, as it did when hcp Zr was treated as orthorhombic. In our test PET-OMAD ranked the axes rightly for only 11 of 22 crystals. It leaves out electrons, spins, defects, melting and other changes of phase, and any anharmonicity beyond the modes' shift with strain.", "At 300 K the mean linear coefficient is 2.6 × 10⁻⁶/K: 1.6 across c and 4.6 along c. The mean coefficient is −1.6 at 100 K, 1.4 at 200 K, 3.2 at 400 K, 3.6 at 500 K, 4.0 at 700 K, 4.3 at 1000 K and 4.4 at 1300 K, and averages 3.8 from 300 to 1000 K. The modes and the stiffness are kept as at 0 K, so a real crystal's coefficient usually rises further when hot.", "At 300 K the coefficient is the mean Grüneisen parameter, 0.25, times the heat capacity, 2.20 J/(K cm³), over three times the bulk modulus, 70.9 GPa by Reuss's bound, all at the volume that zero-point motion gives at 0 K. The first two multiply to the thermal pressure coefficient, by which the pressure rises at fixed volume: 0.55 MPa/K.", "The lowest third of the modes, at 139 cm⁻¹ on average and with 63% of their kinetic energy on O, have a Grüneisen parameter of −0.91, and add −4.6 × 10⁻⁶/K to the mean coefficient. For the middle third (356 cm⁻¹, 64% on O) those are 1.71 and 7.1, and for the highest (1085 cm⁻¹, 54% on O) 0.12 and 0.1.", "Modes with a negative Grüneisen parameter, which stiffen as the crystal swells, take 5.7 × 10⁻⁶/K from the mean coefficient, which is 69% of what the rest adds. They lie at 111 cm⁻¹ on average, with 63% of their kinetic energy on O.", "If the cell were held, the thermal pressure would grow by 0.57 across c and 0.54 along c, in MPa/K. The compliances that turn that into strain, at the volume of 0 K, are S₁₁ + S₁₂ = 7.38, S₁₃ = −4.83 and S₃₃ = 18.6 per TPa.", "Zero-point motion changes the static crystal's volume by +0.67%, and warming to 300 K by a further +0.02%. That takes the bulk modulus from the static crystal's 75.2 GPa to 70.9. The heat capacity at 300 K is 16.2 J/(K·mol of atoms) at constant volume, and 16.2 at constant pressure."], "on_the_method": {"caveats": ["The phonons are on a dense mesh, with the crystal pulled and pushed a little. The axes are those of its cell in R-3c, with a = 5.00 and c = 16.83 Å. The values along them are very unsure: the length of our pulls alone can part two equivalent directions by 10 × 10⁻⁶/K, as it did when hcp Zr was treated as orthorhombic."]}}, "run_times": {"this_calculation": ["The learned potential PET-OMAD, relaxation (10 atoms): 15 s on 4 vCPUs (Intel Xeon).", "The learned potential PET-OMAD, relaxation, and quasi-harmonic phonons in supercells (10-atom unit cell): 50 s on 4 vCPUs (AMD EPYC).", "Together these used 4.3 vCPU-minutes."]}}